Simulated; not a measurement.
{"formula": "KHo2CuSe4", "space_group": "Cmcm", "property": "Bader charges", "method": {"name": "r²SCAN+rVV10, with Bader's analysis of the density", "program": "our DFT code", "known_error": "In our tests on ten compounds of lanthanides with 4f in the core, our DFT code's charge on the lanthanide was 0.03 to 0.08 e higher than VASP's, and no other element's differed by more."}, "notes": ["Sites are numbered by element in the order of the structure's list, and are given only where an element's atoms differ by 0.05 e or more.", "A Bader charge is not an oxidation state: in a salt it's usually smaller, and in an alloy it also counts how the atoms share the space.", "Our own script averages the atoms' charges, and gives any maximum of the density on a bond between two like atoms of a non-metal or metalloid to those atoms.", "The remaining notes are on the crystal's structure and ground state.", "Ho is calculated as trivalent, with its 4f electrons held in the core, so their moment and levels are left out. Its PAW file is pslibrary's, regenerated with an added f projector that was set by agreement with VASP.", "r²SCAN+rVV10 puts Cu's and Ag's filled d levels too high, so such a compound's gap is typically 0.6 to 1.1 eV too narrow, and can close."], "structure": {"cell": {"a": 4.06, "b": 13.796, "c": 14.148}, "sites": [["K", "4c", 0, 0.1125, 0.25], ["Ho", "8f", 0, 0.3655, 0.0647], ["Cu", "4c", 0, 0.8399, 0.25], ["Se", "4a", 0, 0, 0], ["Se", "4c", 0, 0.4369, 0.25], ["Se", "8f", 0, 0.2664, 0.6122]], "relaxed_in": "r²SCAN+rVV10", "starting_structure": "a measured one from the Crystallography Open Database"}, "values": {"mean_charges_e": {"K": 0.81, "Ho": 1.88, "Cu": 0.33, "Se": -1.22}, "charges_of_unlike_sites_e": {"Se1": -1.34, "Se2": -1.11, "Se3": -1.22}, "mean_basin_volumes_Å3": {"K": 19.8, "Ho": 15.9, "Cu": 14.3, "Se": 33.0}}, "ground_state": {"method": "r²SCAN+rVV10", "program": "our DFT code", "energy_above_hull_meV_per_atom": 0, "magnetic_order_without_4f_moments": "none"}, "run_times": {"this_property": ["Our DFT code, r²SCAN+rVV10 single point with Bader charges (16 atoms, 96 k-points): 73 s on 4 vCPUs (AMD EPYC)."]}}